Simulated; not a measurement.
{"formula": "V3Mn2Fe", "space_group": "P4/mmm", "property": "Bader charges", "method": {"name": "r²SCAN, with Bader's analysis of the density", "program": "our DFT code", "known_error": "In our tests on over 100 crystals, our DFT code's and VASP's mean charges of an element differed by 0.01 e in the median, and by about 0.3 e at most, in perchlorates, where our DFT code's match a calculation with all the electrons."}, "notes": ["Sites are numbered by element in the order of the structure's list, and are given only where an element's atoms differ by 0.05 e or more.", "A Bader charge is not an oxidation state: in a salt it's usually smaller, and in an alloy it also counts how the atoms share the space.", "Our own script averages the atoms' charges, and gives any maximum of the density on a bond between two like atoms of a non-metal or metalloid to those atoms.", "Electrons between the atoms, as in an electride, count as an atom's unless the density has a maximum there.", "The remaining notes are on the crystal's structure and ground state.", "r²SCAN puts the magnetic metals Cr, Fe and Co too low in energy beside many of their compounds, so one that has been made can seem unstable, most of all where that element is among its competing phases.", "r²SCAN can give a metal moments that are too large, or that the real one lacks, and can choose the wrong order.", "r²SCAN's large moments on V made several metals' volumes over 5% too large in our tests."], "values": {"mean_charges_e": {"V": 0.65, "Mn": -0.57, "Fe": -0.8}, "charges_of_unlike_sites_e": {"V1": 0.58, "V2": 0.68}, "mean_basin_volumes_Å3": {"V": 11.5, "Mn": 14.9, "Fe": 15.2}}, "structure": {"cell": {"a": 2.977, "c": 8.978}, "sites": [["V", "1a", 0, 0, 0], ["V", "2g", 0, 0, 0.3364], ["Mn", "2h", 0.5, 0.5, 0.1661], ["Fe", "1d", 0.5, 0.5, 0.5]], "relaxed_in": "r²SCAN", "starting_structure": "a calculated one from the Alexandria database"}, "ground_state": {"method": "r²SCAN", "program": "our DFT code", "energy_above_hull_meV_per_atom": 9, "magnetic_order": "ferrimagnetic"}, "run_times": {"this_property": ["Our DFT code, r²SCAN single point with Bader charges (6 atoms, 1,152 k-points, spin-polarised): 56 s on 4 vCPUs (AMD EPYC)."]}}